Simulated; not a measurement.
{"material": "Co(0001) on BeAl₂O₄(100) (olivine structure)", "family": "metal films on oxides and halides", "design": {"metal": "Co(0001)", "substrate": "BeAl2O4(100)"}, "interface": "Co(0001) on BeAl₂O₄(100) (olivine structure)", "metal_structure": "hcp", "model": "A clean film on a clean face, at 0 K. It is strained to a common cell with at least six of its atoms to a layer, and never to a smaller one or a multiple of that, even where the two lattices match, so it usually meets the face at many different sites. The work of adhesion is the work to part them, or twice the metal's surface energy if that is less. The contact angle follows from it by the Young–Dupré equation.", "method": "r²SCAN+rVV10 with PAW at 450 eV, in the DFT code. The learned potential PET-MAD searched for the face's reconstruction and the film's placing, and DFT relaxed the lowest that it found, with the ceramic's lower half held and the film's outer layers rigid. There is no dipole correction. Each material's crystal and surface energy, and an insulator's band edges, were calculated once beforehand, and aren't among this design's timed runs.", "check_against_measurements": {"summary": "The work of adhesion was compared with published wetting, mostly read at second hand (Harding 1970, Ogino 1973, Li 1992, Gladkikh 2015, and others). Nearly all is of liquid drops, whose works were divided by 0.78, the median ratio of the liquids' measured tensions to the calculated surface energies. On 46 pairs, changes were 0.73 J/m² off, against 0.84 for predicting none, but changes of substrate alone were no better than predicting none, and Fe, Co and Ni on silica came out about 1 J/m² too low. So the least change is supported only for a change of metal. A single contact angle, fitted to all pairs, does better, at 0.60. Pairs that reacted in the laboratory were left out, though some are allowed here, such as Ti on MgO. The angle was not scored, and the height and the barrier are unchecked. Three pairs that were found later, on Y₂O₃ and BaTiO₃, were missed by 0.4 to 0.6 J/m², and leave those figures nearly as they are. Only 16 of the listed crystals were compared, so the rest are unchecked, as are films of Sb, Bi and compounds.", "properties": {"work of adhesion": {"bar": "missed, with an error in a change of 0.73 J/m² where at most 0.45 was allowed, and 73% of signs right where 80% were needed", "least_change_taken_as_resolved": "0.8 J/m²"}}, "failed": {"a work of adhesion's change between two substrates": "an error in a change of 0.68 J/m², against a bar of 0.45 and 0.60 for predicting no change"}}, "warnings": ["The pair was screened for reactions by a potential with no spin, which can miss this metal's."], "work_of_adhesion_J_per_m2": 1.73, "work_to_part_J_per_m2": 1.73, "work_to_part_before_sides_relax_J_per_m2": 2.52, "work_to_part_by_PET_MAD_J_per_m2": 1.62, "given_back_as_sides_relax_J_per_m2": {"film": 0.3, "ceramic": 0.5}, "contact_angle_degrees": 109, "metal_surface_energy_J_per_m2": 2.55, "ceramic_surface_energy_mean_of_both_faces_J_per_m2": 2.44, "first_layer_above_highest_ceramic_atom_angstrom": 1.94, "first_layer_to_nearest_ceramic_atom": {"Co–Al": {"least_angstrom": 2.42, "mean_angstrom": 2.74, "film_atoms": 14, "film_atoms_near_the_least": 9, "near_means_within_angstrom": 0.35}, "Co–O": {"least_angstrom": 2.02, "mean_angstrom": 2.75, "film_atoms": 14, "film_atoms_near_the_least": 4, "near_means_within_angstrom": 0.35}, "Co–Be": {"least_angstrom": 2.69, "mean_angstrom": 3.5, "film_atoms": 14, "film_atoms_near_the_least": 2, "near_means_within_angstrom": 0.35}}, "in_the_top_angstrom_of_a_cell_of_the_bare_face": "4 O, 1 Al and 1 Be", "area_angstrom2": 72.4, "film_principal_strains": [0.0344, -0.0498], "angle_as_laid_between_film_shortest_in_plane_bond_and_face_shortest_repeat_degrees": 27.9, "k_mesh": [6, 2, 1], "electron_barrier_with_HSE06_edges_eV": 5.11, "ceramic_HSE06_gap_on_its_mesh_eV": 8.39, "barrier_range_over_the_middle_atoms_eV": 0.51, "barrier_definition": "The bulk's HSE06 conduction edge, lined up on the electrostatic potential at the slab's middle atoms, less the slab's r²SCAN+rVV10 Fermi level. The range is the span of those atoms' line-ups. That span is between single sites of a thin, relaxed slab, and isn't the mean's error. In 173 test designs the innermost atoms alone moved the mean by at most about 0.25 eV.", "bulk_HSE06_and_r2SCAN_edges_seconds_on_16_CPUs": 66, "crystals": ["BeAl₂O₄ is indexed in Pnma, with a = 9.386 Å, b = 5.464 Å, c = 4.415 Å, as DFT relaxed it. It started from the Crystallography Open Database's entry 9005861, which PET-MAD relaxed first."], "structure_relaxed_by_PET_MAD": {"cell_angstrom": [[0.0, 4.415, 0.0], [-16.392, 0.0, 0.0], [0.0, 0.0, 26.922]], "elements": ["Al", "Al", "Al", "O", "O", "O", "O", "O", "O", "Be", "Be", "Be", "O", "O", "O", "O", "O", "O", "Al", "Al", "Al", "Al", "Al", "Al", "O", "O", "O", "O", "O", "O", "Be", "Be", "Be", "O", "O", "O", "O", "O", "O", "Al", "Al", "Al", "Al", "Al", "Al", "O", "O", "O", "O", "O", "O", "Be", "Be", "Be", "O", "O", "O", "O", "O", "O", "Al", "Al", "Al", "Al", "Al", "Al", "O", "O", "O", "O", "O", "O", "Be", "Be", "Be", "O", "O", "O", "O", "O", "O", "Al", "Al", "Al", "Co", "Co", "Co", "Co", "Co", "Co", "Co", "Co", "Co", "Co", "Co", "Co", "Co", "Co", "Co", "Co", "Co", "Co", "Co", "Co", "Co", "Co", "Co", "Co", "Co", "Co", "Co", "Co", "Co", "Co", "Co", "Co", "Co", "Co", "Co", "Co", "Co", "Co", "Co", "Co", "Co", "Co", "Co", "Co", "Co", "Co", "Co", "Co", "Co", "Co", "Co", "Co", "Co", "Co", "Co", "Co"], "positions_angstrom": [[-4.1, 4.145, 5.519], [-9.564, 4.145, 5.519], [-15.027, 4.145, 5.519], [-0.084, 3.33, 5.5], [-5.548, 3.33, 5.5], [-11.012, 3.33, 5.5], [-2.651, 3.331, 5.5], [-8.115, 3.331, 5.5], [-13.579, 3.331, 5.5], [-1.367, 4.084, 6.069], [-6.831, 4.084, 6.069], [-12.295, 4.084, 6.069], [-1.367, 1.17, 6.333], [-6.831, 1.17, 6.333], [-12.295, 1.17, 6.333], [-4.099, 1.15, 6.449], [-9.563, 1.15, 6.449], [-15.027, 1.15, 6.449], [-0.07, 2.179, 7.04], [-5.534, 2.179, 7.04], [-10.998, 2.179, 7.04], [-2.664, 2.179, 7.04], [-8.128, 2.179, 7.04], [-13.592, 2.179, 7.04], [-1.367, 3.322, 7.7], [-6.831, 3.322, 7.7], [-12.295, 3.322, 7.7], [-4.099, 3.178, 7.851], [-9.563, 3.178, 7.851], [-15.027, 3.178, 7.851], [-4.099, 0.302, 8.078], [-9.563, 0.302, 8.078], [-15.027, 0.302, 8.078], [-5.369, 1.089, 8.639], [-10.833, 1.089, 8.639], [-16.297, 1.089, 8.639], [-2.829, 1.089, 8.64], [-8.293, 1.089, 8.64], [-13.757, 1.089, 8.64], [-1.366, 0.024, 9.202], [-6.83, 0.024, 9.202], [-12.294, 0.024, 9.202], [-4.098, 2.24, 9.633], [-9.557, 2.239, 9.651], [-15.031, 2.239, 9.651], [-0.092, 3.297, 10.202], [-5.542, 3.298, 10.196], [-11.014, 3.292, 10.226], [-2.656, 3.297, 10.196], [-8.105, 3.296, 10.201], [-13.575, 3.291, 10.226], [-1.376, 2.511, 10.812], [-6.821, 2.511, 10.812], [-12.294, 2.506, 10.854], [-1.378, 0.958, 10.938], [-6.818, 0.958, 10.938], [-12.294, 0.948, 10.996], [-4.099, 1.149, 11.169], [-9.547, 1.146, 11.188], [-15.042, 1.146, 11.188], [-16.375, 4.41, 11.788], [-5.415, 4.404, 11.776], [-10.871, 4.39, 11.813], [-2.782, 4.404, 11.774], [-8.214, 4.409, 11.787], [-13.717, 4.389, 11.814], [-1.387, 3.331, 12.323], [-6.811, 3.33, 12.323], [-12.294, 3.311, 12.389], [-4.099, 3.424, 12.551], [-9.527, 3.429, 12.558], [-15.063, 3.429, 12.558], [-4.098, 1.904, 12.708], [-9.51, 1.913, 12.732], [-15.079, 1.912, 12.732], [-5.386, 1.164, 13.35], [-10.81, 1.177, 13.382], [-16.421, 1.168, 13.352], [-2.81, 1.164, 13.349], [-8.167, 1.167, 13.353], [-13.778, 1.177, 13.382], [-1.424, 2.214, 13.647], [-6.773, 2.214, 13.648], [-12.294, 2.131, 13.7], [-2.901, 1.046, 15.375], [-1.726, 3.261, 15.687], [-5.297, 1.045, 15.376], [-4.099, 3.297, 15.507], [-7.798, 0.958, 15.446], [-6.473, 3.261, 15.686], [-10.14, 1.039, 15.306], [-8.828, 3.238, 15.552], [-12.296, 0.952, 15.858], [-11.158, 3.203, 15.672], [-14.452, 1.043, 15.31], [-13.433, 3.205, 15.672], [-16.794, 0.959, 15.449], [-15.762, 3.238, 15.553], [-4.098, 1.862, 17.374], [-2.952, 4.09, 17.461], [-6.448, 1.79, 17.44], [-5.247, 4.089, 17.463], [-8.787, 1.848, 17.419], [-7.64, 4.079, 17.482], [-11.082, 1.87, 17.549], [-9.948, 4.135, 17.443], [-13.508, 1.87, 17.549], [-12.295, 3.959, 17.585], [-15.802, 1.849, 17.42], [-14.642, 4.135, 17.444], [-1.748, 1.788, 17.44], [-16.95, 4.077, 17.483], [-2.927, 1.078, 19.418], [-1.756, 3.286, 19.418], [-5.269, 1.078, 19.418], [-4.098, 3.286, 19.418], [-7.61, 1.078, 19.418], [-6.44, 3.286, 19.418], [-9.952, 1.078, 19.418], [-8.781, 3.286, 19.418], [-12.294, 1.078, 19.418], [-11.123, 3.286, 19.418], [-14.635, 1.078, 19.418], [-13.465, 3.286, 19.418], [-16.977, 1.078, 19.418], [-15.806, 3.286, 19.418], [-4.098, 1.814, 21.422], [-2.927, 4.022, 21.422], [-6.44, 1.814, 21.422], [-5.269, 4.022, 21.422], [-8.781, 1.814, 21.422], [-7.61, 4.022, 21.422], [-11.123, 1.814, 21.422], [-9.952, 4.022, 21.422], [-13.465, 1.814, 21.422], [-12.294, 4.022, 21.422], [-15.806, 1.814, 21.422], [-14.636, 4.022, 21.422], [-1.756, 1.814, 21.422], [-16.977, 4.022, 21.422]]}, "structure_relaxed_by_DFT": {"cell_angstrom": [[0.0, 4.415, 0.0], [-16.392, 0.0, 0.0], [0.0, 0.0, 26.922]], "elements": ["Al", "Al", "Al", "O", "O", "O", "O", "O", "O", "Be", "Be", "Be", "O", "O", "O", "O", "O", "O", "Al", "Al", "Al", "Al", "Al", "Al", "O", "O", "O", "O", "O", "O", "Be", "Be", "Be", "O", "O", "O", "O", "O", "O", "Al", "Al", "Al", "Al", "Al", "Al", "O", "O", "O", "O", "O", "O", "Be", "Be", "Be", "O", "O", "O", "O", "O", "O", "Al", "Al", "Al", "Al", "Al", "Al", "O", "O", "O", "O", "O", "O", "Be", "Be", "Be", "O", "O", "O", "O", "O", "O", "Al", "Al", "Al", "Co", "Co", "Co", "Co", "Co", "Co", "Co", "Co", "Co", "Co", "Co", "Co", "Co", "Co", "Co", "Co", "Co", "Co", "Co", "Co", "Co", "Co", "Co", "Co", "Co", "Co", "Co", "Co", "Co", "Co", "Co", "Co", "Co", "Co", "Co", "Co", "Co", "Co", "Co", "Co", "Co", "Co", "Co", "Co", "Co", "Co", "Co", "Co", "Co", "Co", "Co", "Co", "Co", "Co", "Co", "Co"], "positions_angstrom": [[-4.1, 4.145, 5.519], [-9.564, 4.145, 5.519], [-15.027, 4.145, 5.519], [-0.084, 3.33, 5.5], [-5.548, 3.33, 5.5], [-11.012, 3.33, 5.5], [-2.651, 3.331, 5.5], [-8.115, 3.331, 5.5], [-13.579, 3.331, 5.5], [-1.367, 4.084, 6.069], [-6.831, 4.084, 6.069], [-12.295, 4.084, 6.069], [-1.367, 1.17, 6.333], [-6.831, 1.17, 6.333], [-12.295, 1.17, 6.333], [-4.099, 1.15, 6.449], [-9.563, 1.15, 6.449], [-15.027, 1.15, 6.449], [-0.07, 2.179, 7.04], [-5.534, 2.179, 7.04], [-10.998, 2.179, 7.04], [-2.664, 2.179, 7.04], [-8.128, 2.179, 7.04], [-13.592, 2.179, 7.04], [-1.367, 3.322, 7.7], [-6.831, 3.322, 7.7], [-12.295, 3.322, 7.7], [-4.099, 3.178, 7.851], [-9.563, 3.178, 7.851], [-15.027, 3.178, 7.851], [-4.099, 0.302, 8.078], [-9.563, 0.302, 8.078], [-15.027, 0.302, 8.078], [-5.369, 1.089, 8.639], [-10.833, 1.089, 8.639], [-16.297, 1.089, 8.639], [-2.829, 1.089, 8.64], [-8.293, 1.089, 8.64], [-13.757, 1.089, 8.64], [-1.366, 0.024, 9.202], [-6.83, 0.024, 9.202], [-12.294, 0.024, 9.202], [-4.098, 2.239, 9.647], [-9.553, 2.246, 9.632], [-15.031, 2.247, 9.627], [-0.09, 3.3, 10.207], [-5.543, 3.299, 10.219], [-11.008, 3.297, 10.211], [-2.65, 3.298, 10.219], [-8.104, 3.302, 10.21], [-13.571, 3.296, 10.206], [-1.371, 2.513, 10.827], [-6.822, 2.516, 10.827], [-12.29, 2.511, 10.824], [-1.368, 0.96, 10.953], [-6.824, 0.963, 10.952], [-12.291, 0.958, 10.942], [-4.096, 1.148, 11.184], [-9.552, 1.157, 11.16], [-15.032, 1.156, 11.15], [-16.359, 4.416, 11.781], [-5.419, 4.41, 11.805], [-10.881, 4.408, 11.771], [-2.773, 4.408, 11.806], [-8.223, 4.421, 11.79], [-13.698, 4.41, 11.766], [-1.36, 3.338, 12.362], [-6.829, 3.342, 12.361], [-12.292, 3.34, 12.359], [-4.096, 3.432, 12.58], [-9.553, 3.449, 12.54], [-15.027, 3.448, 12.529], [-4.096, 1.909, 12.722], [-9.543, 1.934, 12.653], [-15.037, 1.934, 12.634], [-5.413, 1.182, 13.347], [-10.871, 1.196, 13.296], [-16.32, 1.188, 13.339], [-2.777, 1.18, 13.345], [-8.252, 1.192, 13.343], [-13.716, 1.195, 13.288], [-1.357, 2.169, 13.652], [-6.829, 2.175, 13.648], [-12.294, 2.183, 13.667], [-2.894, 1.014, 15.475], [-1.745, 3.213, 15.809], [-5.357, 1.014, 15.487], [-4.133, 3.285, 15.608], [-7.777, 0.953, 15.694], [-6.52, 3.229, 15.806], [-10.097, 0.992, 15.154], [-8.864, 3.221, 15.626], [-12.347, 0.834, 15.902], [-11.17, 3.124, 15.768], [-14.594, 0.994, 15.113], [-13.494, 3.127, 15.751], [-16.886, 0.935, 15.738], [-15.802, 3.2, 15.629], [-4.14, 1.833, 17.48], [-2.984, 4.067, 17.612], [-6.476, 1.781, 17.632], [-5.297, 4.064, 17.62], [-8.841, 1.88, 17.58], [-7.673, 4.044, 17.694], [-11.142, 1.808, 17.695], [-9.992, 4.123, 17.568], [-13.53, 1.82, 17.683], [-12.34, 3.977, 17.783], [-15.831, 1.883, 17.598], [-14.682, 4.13, 17.559], [-1.81, 1.778, 17.64], [-17.004, 4.037, 17.709], [-2.967, 1.012, 19.694], [-1.796, 3.22, 19.694], [-5.309, 1.012, 19.694], [-4.138, 3.22, 19.694], [-7.651, 1.012, 19.694], [-6.48, 3.22, 19.694], [-9.992, 1.012, 19.694], [-8.822, 3.22, 19.694], [-12.334, 1.012, 19.694], [-11.163, 3.22, 19.694], [-14.676, 1.012, 19.694], [-13.505, 3.22, 19.694], [-17.018, 1.012, 19.694], [-15.847, 3.22, 19.694], [-4.138, 1.748, 21.698], [-2.967, 3.956, 21.698], [-6.48, 1.748, 21.698], [-5.309, 3.956, 21.698], [-8.822, 1.748, 21.698], [-7.651, 3.956, 21.698], [-11.163, 1.748, 21.698], [-9.992, 3.956, 21.698], [-13.505, 1.748, 21.698], [-12.334, 3.956, 21.698], [-15.847, 1.748, 21.698], [-14.676, 3.956, 21.698], [-1.796, 1.748, 21.698], [-17.018, 3.956, 21.698]]}, "notes_on_the_results": {"warnings": ["The ceramic's top, from which the height is taken, is at its highest Al, and 0.33 Å above the bare face's. Of the atoms in its outer 1 Å, 3 of 3 Al have risen by 0.33 to 0.35 Å and 2 of 3 Be have sunk by 0.12 to 0.14 Å. The rest have kept their heights within 0.1 Å."]}, "run_times": ["search of a film's placings with PET-MAD (140 atoms): 329 s on 16 vCPUs (AMD EPYC).", "r²SCAN+rVV10 relaxation of a slab (140 atoms): 1,274 s on 60 vCPUs (AMD EPYC).", "r²SCAN+rVV10 relaxation of a slab, 4 runs (56 to 84 atoms): 61 to 1,909 s each on 16 vCPUs (AMD EPYC, Intel Xeon).", "r²SCAN+rVV10 levels of a slab (140 atoms): 126 s on 60 vCPUs (AMD EPYC)."]}